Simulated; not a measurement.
{"formula": "La2Rh3In5", "space_group": "Cmc2_1", "property": "orbital make-up of the electronic states", "method": {"name": "r²SCAN, with Löwdin's projections of the states", "program": "our DFT code", "known_error": "In our tests on 61 crystals, our DFT code and VASP agreed within 0.05 eV on a centre and 1 point on a share nine times in ten, but another choice of orbitals often changes a share by 10 to 60% of itself, and typically moves a centre by 0.1 eV, or by 0.3 for an early metal's d and 0.7 for a metal's p."}, "notes": ["Our DFT code projects the states on free atoms' orbitals, made orthogonal by Löwdin's method, and our own script averages over energy, so counts and shares are approximate.", "A shell's centre is the mean energy of the middle 80% of its filled states, over all its element's atoms, and its marks are the means around their 10% and 90% points. Its count includes its share of the bonds, so a formally empty shell has one too.", "Energies are from the Fermi level, and states are counted down to −12 eV, or −17 for La 5d, In 5s and In 5p. A shell may have gaps between its marks, so its centre is a mean and needn't be a level. Weight in a distant band can pull a mark far out, and the centre too.", "Densities of states are of both spins, and are converged to about 5%, except beside narrow peaks and in dips. Those at the Fermi level are averaged over about 0.1 eV, so beside a steep edge they take in its tail.", "The rest of the states lies in shells that aren't named, such as most elements' outer s, or in no orbital, as between the atoms. Most metals' empty p shells aren't projected on, so their neighbours' counts and shares take in part of that weight.", "The d shell of La is wide enough to take in part of the neighbours' states, so its weight in the filled states and at the Fermi level can be too high.", "The f shell of La is empty in the free atom, so its count is mixed in from other states, and its weight in the filled states and at the Fermi level depends much on the projection.", "These states are calculated without spin–orbit coupling, which would split In 5p."], "values": {"filled_shells": {"La 5d": {"electrons_per_atom": 2.2, "centre_eV": -2.46, "lower_mark_eV": -5.9, "upper_mark_eV": -0.4}, "La 4f": {"electrons_per_atom": 0.2, "centre_eV": -1.62, "lower_mark_eV": -3.5, "upper_mark_eV": -0.3}, "Rh 4d": {"electrons_per_atom": 8.4, "centre_eV": -2.13, "lower_mark_eV": -3.5, "upper_mark_eV": -1.1}, "In 5s": {"electrons_per_atom": 1.1, "centre_eV": -5.7, "lower_mark_eV": -7.7, "upper_mark_eV": -2.1}, "In 5p": {"electrons_per_atom": 1.9, "centre_eV": -2.73, "lower_mark_eV": -6.4, "upper_mark_eV": -0.5}}, "states_at_the_fermi_level_per_eV_per_atom": 0.56, "mean_states_per_eV_per_atom_in_ranges_from_the_fermi_level": {"−1.5 to 0 eV": 0.64, "−0.3 to 0 eV": 0.53, "0 to 0.3 eV": 0.53, "0 to 1.5 eV": 0.47}, "shares_at_the_fermi_level_percent": {"In 5p": 38, "Rh 4d": 25, "La 5d": 24, "In 5s": 5, "La 4f": 3, "the rest": 6}, "states_at_the_fermi_level_per_eV_per_atom_of_its_element": {"La 5d": 0.67, "La 4f": 0.089, "Rh 4d": 0.47, "In 5s": 0.051, "In 5p": 0.42}}, "structure": {"cell": {"a": 4.527, "b": 26.593, "c": 7.4}, "sites": [["La", "4a", 0, 0.0294, 0], ["La", "4a", 0, 0.3251, 0.1011], ["Rh", "4a", 0, 0.1077, 0.7742], ["Rh", "4a", 0, 0.2683, 0.6127], ["Rh", "4a", 0, 0.4531, 0.7884], ["In", "4a", 0, 0.0974, 0.3939], ["In", "4a", 0, 0.2059, 0.9109], ["In", "4a", 0, 0.2105, 0.3068], ["In", "4a", 0, 0.3703, 0.5534], ["In", "4a", 0, 0.4482, 0.1687]], "relaxed_in": "r²SCAN", "starting_structure": "a calculated one from the Alexandria database"}, "ground_state": {"method": "r²SCAN", "program": "our DFT code", "energy_above_hull_meV_per_atom": 40, "magnetic_order": "none"}, "notes_on_the_results": {"notes": ["Within 1.5 eV of the Fermi level the density of states, per eV and atom and averaged over about 0.1 eV, is highest (1.06) at the lower end of that range. Within 1.5 eV of the Fermi level it is lowest (0.31) at +1.00 eV."]}, "run_times": {"this_property": ["Our DFT code, r²SCAN single point with density of states (20 atoms, 320 k-points, 2,025-point k-mesh for the density of states): 13 min on 16 vCPUs (Intel Xeon)."]}}